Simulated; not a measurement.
{"conductor": "CuAl2 (θ phase)", "space_group": "I4/mcm (140)", "shape": "a free-standing (100) film with both faces ending in Al that, as cut, lies 1.09 Å above the next layer, of Al", "atoms_in_the_bare_cut's_repeat": "Al8Cu2", "nominal_thickness_nm_at_r²SCAN's_lattice": 0.5, "series": ["The (100) films of CuAl2 (θ phase) with both faces ending in Al that, as cut, lies 1.09 Å above the next layer, of Al"], "about": "The ballistic conductance counts the channels that are open along the current, with the atoms at rest. It's the most that this perfect periodic structure could pass, with ideal contacts, and isn't a resistivity: a real line conducts far less once it's longer than a mean free path, and roughness can scatter its surface's states most.", "method": "Plane-wave PAW DFT in VASP, in r²SCAN, PBEsol and RPBE, at 450 eV, with the datasets Al and Cu, about 15 Å of vacuum and no dipole correction. The structure is r²SCAN's, and in PBEsol and RPBE it's scaled evenly to that method's own bulk volume, without being relaxed again. The self-consistent run, which gives the work function, has a Gaussian smearing of 0.06 eV, and k-points that span 60 Å or more. In its fixed potential we took the bands and their slopes at 688 k-points in r²SCAN, on a mesh that is 3 times as fine near the Fermi level. Our own script then continued each level linearly across its cell of that mesh, found the chemical potential at 300 K, and averaged the number of open channels over the electrons' energies. The bulk's values are calculated likewise, along the same direction. The nominal thickness is that of a layer that holds the conductor's atoms at the bulk's mean volume for an atom. The excess energy is at 0 K, over as much of the bulk crystal as its atoms make, with the rest as Al metal. That is a lower bound, as the conductor may form a richer compound before it can stand beside that element. 1 fΩ m² is 10⁻¹⁵ Ω m², and one quantum is 77.5 µS.", "structure_found_by": "It's a flat cut through the crystal. It keeps r²SCAN's bulk lattice along its plane, in the shortest repeat. PBEsol relaxed all its atoms, both as cut and from a shaken start with no symmetry. The shaken one ended no lower, to within 5 meV, so r²SCAN then relaxed the other. Longer repeats and other packings weren't searched, so it needn't be the lowest form, and a real film might reconstruct or break up. r²SCAN's relaxation has 0.1 eV of smearing, and k-points that span 40 Å or more. With those it also tried a start with parallel moments and one with mixed signs. No moment of 0.1 μB stayed that lowers the cell by 3 meV, so the final runs start with no spin.", "tests": "Our sums gave free electrons' exact conductance within 1% in one, two and three dimensions, but they can miscount at a node or a small gap, usually upwards, unless the mesh there is very fine. Several metals' bulk conductances are within about 1% of those that a second code, our DFT code, gave by another method, and CoSi's and CuAl2's within 3%. A finer mesh moved most tested bulks' by at most about 1%. In seven films, of Cu, Ru, Mo, NiAl, MoP, CoSi and NbAs, a cutoff of 600 eV, 5 Å more vacuum, denser k-points or a finer mesh for the bands moved r²SCAN's conductance by at most 1.1%, its excess energy by 0.4% and its work function by 0.03 eV (0.7%). ", "lab_check": "The conductance hasn't been checked against measurements. The work functions missed our check, on 24 clean faces of ten elements, in films of 1.5 nm or more, against Derry, Kern and Worth's recommended values (as arXiv:1902.07811 quotes them). On average r²SCAN's were 0.28 eV (5.9%) off, PBEsol's 0.20 eV (4.2%) and RPBE's 0.41 eV (8.7%), mostly too low, where our mark was 5%. Their changes between faces were 38 to 43% off, against a mark of 35%, though about 89% had the right sign.", "results": {"r²SCAN": {"ballistic_conductance_along": {"[001]": {"in_quanta_of_2e2_over_h_per_nm_of_width": 9.34, "per_area_of_the_cross_section_per_fOhm_m2": 1.45, "the_bulk's_per_fOhm_m2": 1.11, "over_the_bulk's": 1.3, "quanta_with_the_chemical_potential_shifted_by_eV": {"-0.2": 10.4, "-0.1": 9.81, "+0.1": 8.68, "+0.2": 7.95}, "conductivity_over_the_bulk's_if_all_states_had_one_lifetime": 1.17}, "[010]": {"in_quanta_of_2e2_over_h_per_nm_of_width": 8.46, "per_area_of_the_cross_section_per_fOhm_m2": 1.31, "the_bulk's_per_fOhm_m2": 0.928, "over_the_bulk's": 1.41, "quanta_with_the_chemical_potential_shifted_by_eV": {"-0.2": 8.84, "-0.1": 8.78, "+0.1": 8.05, "+0.2": 7.8}, "conductivity_over_the_bulk's_if_all_states_had_one_lifetime": 1.32}}, "density_of_states_at_the_chemical_potential_per_eV_and_atom_of_the_conductor": 0.502, "the_bulk's_density_of_states": 0.309, "work_function_eV": 4.69, "excess_energy_eV_per_atom": 0.488, "excess_energy_per_nominal_surface_J_m2": 1.36}, "PBEsol": {"lengths_scaled_by": 1.0025, "ballistic_conductance_along": {"[001]": {"in_quanta_of_2e2_over_h_per_nm_of_width": 9.62, "per_area_of_the_cross_section_per_fOhm_m2": 1.49, "the_bulk's_per_fOhm_m2": 1.14, "over_the_bulk's": 1.3, "quanta_with_the_chemical_potential_shifted_by_eV": {"-0.2": 10.8, "-0.1": 10.2, "+0.1": 8.89, "+0.2": 8.06}, "conductivity_over_the_bulk's_if_all_states_had_one_lifetime": 1.16}, "[010]": {"in_quanta_of_2e2_over_h_per_nm_of_width": 8.59, "per_area_of_the_cross_section_per_fOhm_m2": 1.33, "the_bulk's_per_fOhm_m2": 0.954, "over_the_bulk's": 1.39, "quanta_with_the_chemical_potential_shifted_by_eV": {"-0.2": 8.9, "-0.1": 8.82, "+0.1": 8.2, "+0.2": 7.89}, "conductivity_over_the_bulk's_if_all_states_had_one_lifetime": 1.25}}, "density_of_states_at_the_chemical_potential_per_eV_and_atom_of_the_conductor": 0.531, "the_bulk's_density_of_states": 0.327, "work_function_eV": 4.62, "excess_energy_eV_per_atom": 0.492, "excess_energy_per_nominal_surface_J_m2": 1.37}, "RPBE": {"lengths_scaled_by": 1.0202, "ballistic_conductance_along": {"[001]": {"in_quanta_of_2e2_over_h_per_nm_of_width": 9.46, "per_area_of_the_cross_section_per_fOhm_m2": 1.44, "the_bulk's_per_fOhm_m2": 1.13, "over_the_bulk's": 1.27, "quanta_with_the_chemical_potential_shifted_by_eV": {"-0.2": 10.6, "-0.1": 10.2, "+0.1": 8.6, "+0.2": 7.92}, "conductivity_over_the_bulk's_if_all_states_had_one_lifetime": 1.1}, "[010]": {"in_quanta_of_2e2_over_h_per_nm_of_width": 8.44, "per_area_of_the_cross_section_per_fOhm_m2": 1.28, "the_bulk's_per_fOhm_m2": 0.943, "over_the_bulk's": 1.36, "quanta_with_the_chemical_potential_shifted_by_eV": {"-0.2": 8.65, "-0.1": 8.67, "+0.1": 8.01, "+0.2": 7.69}, "conductivity_over_the_bulk's_if_all_states_had_one_lifetime": 1.17}}, "density_of_states_at_the_chemical_potential_per_eV_and_atom_of_the_conductor": 0.556, "the_bulk's_density_of_states": 0.335, "work_function_eV": 4.51, "excess_energy_eV_per_atom": 0.425, "excess_energy_per_nominal_surface_J_m2": 1.14}}, "agreement_on_the_conductance_per_area": {"[001]": {"range_across_methods_as_percent_of_their_mean": 3, "it_is": "above the bulk's in every method"}, "[010]": {"range_across_methods_as_percent_of_their_mean": 4, "it_is": "above the bulk's in every method"}}, "inside_the_film": {"about": "In r²SCAN. The shares of the conductance along [001] weigh each state by its projections on the atoms' spheres, which favour d orbitals.", "layers": 5, "spacings_of_the_top_layers_in_the_bulk_and_here_A": [[1.089, 1.034], [0.954, 1.03], [0.954, 1.03]], "percent_of_the_conductance_by_layer_from_the_top": [["Al2", 17.6], ["Al2", 15.3], ["Cu2", 34.1], ["Al2", 15.3], ["Al2", 17.6]]}, "structure_in_r²SCAN": {"repeat_A": [[4.7938, 0.0, 0.0], [0.0, 5.995, 0.0]], "currents'_directions": {"[001]": [1.0, 0.0, 0.0], "[010]": [0.0, -1.0, 0.0]}, "atoms_A": [["Al", 4.794, 0.859, 7.487], ["Al", 2.397, 5.136, 7.487], ["Al", 2.397, 2.067, 8.52], ["Al", 4.794, 3.928, 8.52], ["Cu", 3.595, 5.995, 9.55], ["Cu", 5.992, 5.995, 9.55], ["Al", 2.397, 3.928, 10.58], ["Al", 4.794, 2.067, 10.58], ["Al", 4.794, 5.136, 11.613], ["Al", 2.397, 0.859, 11.613]]}, "run_times": ["r²SCAN relaxation of a bulk crystal, in VASP, 4 runs (1 to 6 atoms): 12 to 274 s each on 16 vCPUs (AMD EPYC).", "r²SCAN bands of a bulk crystal, in VASP (6 atoms): 454 s on 32 vCPUs (AMD EPYC).", "PBEsol relaxation of a bulk crystal, in VASP, 4 runs (1 to 6 atoms): 6 to 126 s each on 16 vCPUs (AMD EPYC).", "PBEsol bands of a bulk crystal, in VASP (6 atoms): 163 s on 32 vCPUs (AMD EPYC).", "RPBE relaxation of a bulk crystal, in VASP, 4 runs (1 to 6 atoms): 6 to 134 s each on 16 vCPUs (AMD EPYC).", "RPBE bands of a bulk crystal, in VASP (6 atoms): 176 s on 32 vCPUs (Intel Xeon).", "PBEsol relaxation of a film, in VASP, 2 runs (10 atoms): 93 to 243 s each on 16 vCPUs (AMD EPYC).", "r²SCAN relaxation of a film, in VASP (10 atoms): 1,434 s on 16 vCPUs (Intel Xeon).", "r²SCAN single point of a film, in VASP, 2 runs (10 atoms): 427 to 462 s each on 16 vCPUs (AMD EPYC).", "r²SCAN bands of a film, in VASP (10 atoms): 5,111 s on 16 vCPUs (AMD EPYC).", "r²SCAN single point of a bulk crystal, in VASP, 2 runs (1 to 6 atoms): 20 to 670 s each on 16 vCPUs (AMD EPYC, Intel Xeon).", "PBEsol bands of a film, in VASP (10 atoms): 1,312 s on 16 vCPUs (AMD EPYC).", "PBEsol single point of a bulk crystal, in VASP, 2 runs (1 to 6 atoms): 5 to 186 s each on 16 vCPUs (AMD EPYC, Intel Xeon).", "RPBE bands of a film, in VASP (10 atoms): 1,735 s on 16 vCPUs (AMD EPYC).", "RPBE single point of a bulk crystal, in VASP, 2 runs (1 to 6 atoms): 37 to 221 s each on 16 vCPUs (AMD EPYC)."]}